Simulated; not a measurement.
{"formula": "Ag4Au5", "space_group": "I4/mmm", "property": "plasma frequency and Fermi velocity", "method": {"name": "r²SCAN", "program": "The DFT code and BoltzTraP2 26.3.1", "known_error": "In our tests on 28 metals, its plasma frequencies missed the measured ones by 13% in the median and were mostly too high, most of all in the magnets Fe and FeSn, at 1.7 and 2.6 times the measured."}, "notes": ["BoltzTraP2 interpolated the bands from 5832 irreducible k-points. The sums over the Fermi surface are at 300 K, without spin–orbit coupling. The plasma frequency is Drude's, unscreened. All electrons are taken to have one mean free path λ, which isn't calculated. Correlations that make electrons heavier are left out."], "structure": {"cell": {"a": 8.682, "c": 4.154}, "sites": [["Ag", "8h", 0.3335, 0.3335, 0], ["Au", "2a", 0, 0, 0], ["Au", "8i", 0.3322, 0, 0]], "relaxed_in": "r²SCAN", "starting_structure": "a calculated one from the Alexandria database"}, "values": {"plasma_frequency_eV": 7.28, "rms_fermi_velocity_1e5_m_per_s": 11.9, "resistivity_times_mean_free_path_1e-16_ohm_m2": 11.6, "lowest_plasma_frequency_eV": 7.27, "highest_plasma_frequency_eV": 7.31, "resistivity_times_mean_free_path_along_best_axis_1e-16_ohm_m2": 11.4, "resistivity_times_mean_free_path_along_worst_axis_1e-16_ohm_m2": 11.8}, "ground_state": {"method": "r²SCAN", "program": "dft", "energy_above_hull_meV_per_atom": 2, "magnetic_order": "none"}, "notes_on_the_results": {"notes": ["The plasma frequency is 7.27 eV in the ab plane and 7.31 along c, with a root mean square of 7.28. On their own k-mesh, these sums have 0.25 states per eV and atom at the Fermi level.", "The resistivity times λ is 11.8 × 10⁻¹⁶ Ω m² in the ab plane and 11.4 along c, with a harmonic mean of 11.6."]}, "run_times": {"this_property": ["r²SCAN single point with band energies (9 atoms, 320 k-points, bands at 78 k-points): 16 s on 4 vCPUs (AMD EPYC).", "r²SCAN single point with band energies, 20 runs (9 atoms, 320 k-points): from 9 s (bands at 134 k-points) to 31 s (bands at 704 k-points) on 16 vCPUs, summing to 5.7 min.", "BoltzTraP2, band interpolation and Boltzmann transport, 5 runs (9 atoms): from 11 s (5 bands, 78 irreducible k-points) to 41 s (6 bands, 2,112 irreducible k-points) on 4 vCPUs (AMD EPYC), summing to 98 s.", "BoltzTraP2, band interpolation and Boltzmann transport (9 atoms, 6 bands, 5,832 irreducible k-points): 2.5 min on 32 vCPUs (Intel Xeon).", "Together these used 3.0 vCPU-hours."]}}